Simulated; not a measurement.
{"formula": "Hf6CN", "space_group": "P-31c", "property": "optical response and colour of a metal", "method": {"name": "r²SCAN", "program": "dft", "known_error": "In our tests on 21 metals, its reflectance near 633 nm missed the measured one by 4 percentage points in the median, but by 19 to 28 in copper, TiN and AuAl₂, and in an earlier test by 38 in VN."}, "notes": ["The spectrum is that of independent particles, without local fields or spin–orbit coupling. The free electrons' damping isn't calculated, but taken as 0.1 eV. The transitions between bands are smeared by 0.1 eV, and their lifetimes, which would smooth peaks and dips, are left out.", "A reflectance is a flat surface's at normal incidence, and the colour is that of its mirror reflection in daylight. They and ε are means over polarisations. The film is free-standing and has that mean ε, and the sunlight is AM1.5G. The sphere is far smaller than the wavelength, and a value for a range is a mean over photon energy. The dip is the lowest clear local minimum from 390 to 750 nm, and its place is only rough.", "The lowest plasmon is taken as the first energy at which ε₁ rises through zero with an ε₂ under 2, or under 5 if that zero is sharp. The strongest peak of energy loss can lie far higher. Over 8 eV ε₁ often grazes zero, so the plasmon can be many eV wide, and another zero could have counted. Its energy hasn't been tested against measurement."], "structure": {"cell": {"a": 5.606, "c": 10.436}, "sites": [["Hf", "12i", 0.0119, 0.3327, 0.124], ["C", "2c", "1/3", "2/3", 0.25], ["N", "2b", 0, 0, 0]], "relaxed_in": "r²SCAN", "starting_structure": "a calculated one from the Alexandria database"}, "values": {"unscreened_plasma_energy_of_free_electrons_eV": 2.21, "polarisation_of_plasmon_and_onset": "none, as they are those of the mean ε", "lowest_plasmon_eV": 17.69, "interband_onset_eV": null, "reflectance_percent": {"450 nm": 50, "550 nm": 51, "633 nm": 48, "650 nm": 48}, "permittivity_at_633_nm": {"ε1": 5.1, "ε2": 18}, "dip_in_reflectance": {"wavelength_nm": 630, "reflectance_percent": 48}, "interband_ε2": {"0.5 eV": 51, "0.75 eV": 43, "1 eV": 30, "1.25 eV": 21, "1.5 eV": 20, "2 eV": 18, "3 eV": 11, "5 eV": 6.6}, "colour_CIELAB": {"L*": 76, "a*": -3, "b*": 1, "C*": 3}, "sunlight_absorbed_by_an_opaque_piece_percent": 48, "daylight_through_a_10_nm_film_percent": 24, "width_of_hyperbolic_range_eV": 0.0, "absorption_of_a_small_sphere_in_water_um2_per_um3": {"400 to 700 nm": 16, "700 to 1350 nm": 5.8}, "mean_interband_ε2_from_800_to_2500_nm": 32}, "ground_state": {"method": "r²SCAN", "program": "dft", "energy_above_hull_meV_per_atom": 61, "magnetic_order": "none"}, "notes_on_the_results": {"notes": ["The mean ε₁ first rises through zero at 0.30 eV, but with an ε₂ of 68 that is too damped to count as a plasmon. The lowest zero that is sharp, or has little loss, is the plasmon at 17.69 eV.", "The mean ε₂ of the transitions between bands is already over 1 at 0.3 eV, the lowest energy that is looked at, so no onset is given. A clear window, in which it stays under 1 just above the plasmon, is looked for only where the plasmon lies under 5 eV.", "At 633 nm, depending on the polarisation, it reflects 49% across c and 46% along c, a contrast of 3 points.", "The absorption of a small sphere of it in water has no strong, clear peak between 0.5 and 5 eV, but rises to 49 μm² per μm³ by 5 eV. The sphere's plasmon needs ε₁ near −3.5 and a small ε₂.", "From 7.55 eV to 8 eV, the highest that is looked at, ε₁ is negative for one polarisation and positive for another, and that is the widest of several such stretches. But to count as hyperbolic it has to be larger in size than ε₂ in both, and no such range is 0.05 eV wide. Within that stretch it comes nearest at 7.80 eV, where ε is −0.60 + 5.9i across c and 0.52 + 5.3i along c."]}, "run_times": {"this_property": ["r²SCAN single point with independent-particle optics (16 atoms, 320 k-points, 310 bands, k·p interpolation between the k-points): 98 s on 16 vCPUs (AMD EPYC)."]}}